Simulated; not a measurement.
{"subject": "Diffusion of one Re adatom on bare CoSi₂(111), ending in a Si–Co–Si trilayer", "series": ["Adatoms on bare CoSi₂(111), ending in a Si–Co–Si trilayer, in which the adatom changes", "Re adatoms on bare faces of compounds and semiconductors, in which the substrate changes"], "substrate": "The cell has Co₂₇Si₅₄ and one adatom, in 11.26 × 11.26 Å at 120°, and is 23.1 Å high. The slab was cut from the bulk crystal, with 3 Si–Co–Si trilayers. The lowest is held at the bulk's places. Its lattice constants are r²SCAN+rVV10's. The clean slab was relaxed in each semilocal method, also from one random shake, which found nothing lower by over 0.02 eV.", "method": {"r²SCAN+rVV10": "Plane-wave PAW in the DFT code, with a cutoff of 510 eV (the middle of a smooth one), 3 × 3 k-points centred on Γ, Gaussian smearing of 0.15 eV extrapolated to zero, and a dipole correction. Spin is collinear, with a free moment. Each site and saddle is converged to 0.03 eV/Å on DFT's own forces, and each saddle's DFT curvature along its path is negative or nearly zero, unless a doubt says otherwise. Forces had an SCF tolerance of 1e-6 eV an atom, which is looser than the default. Each energy had the default, and the program's search for lower electronic states.", "rev-vdW-DF2": "Converged in the same way in the same cell, with a cutoff of 420 eV. Its points began at r²SCAN+rVV10's, and it had no search of its own for other sites or paths.", "RPBE": "Converged in the same way in the same cell, with a cutoff of 420 eV. Its points began at r²SCAN+rVV10's, and it had no search of its own for other sites or paths.", "search": "The learned potential PET-OMat-S v1.0.0, corrected to this case's 13 r²SCAN+rVV10 points, proposed the structures. From 7 unlike places it found 2 sites and traced 2 paths between sites. Exchange with the surface's atoms isn't covered. Every energy here is DFT's, but which sites a saddle joins, and the stability of each point in other directions, rest on that corrected potential.", "left_out": "The energies have no zero-point or thermal part, and no spin–orbit coupling. The cell is neutral, and the surface has no defects but those named."}, "known_errors": ["Against 87 measured barriers on flat faces, mostly of metals, r²SCAN+rVV10's median error is 26% (0.08 eV), more often too high than too low, which misses our mark of 20%. Between cases that share an adatom or a substrate and differ by over 0.1 eV, it has the right order in 169 of 186 pairs, with a mean error of 47% of the mean difference. The measurements have errors too, and those of different laboratories sometimes differ severalfold. Only 9 of them aren't on metals (Ge(001), Si(001), TiO2(110), graphene), and there the median error is 31% (0.09 eV), or 26% in PBEsol.", "Against 26 measured adsorption energies of metal atoms, nearly all on metals, r²SCAN+rVV10's median error is 26% (0.53 eV; always guessing the measured median gives 15%), and it binds too strongly in 21. That misses our mark of 10%.", "A harder search from other starts, begun on another potential, was made for 19 random cases of this sort (4 slower ones, on the less symmetric faces above all, had not ended, and may do worse). It changed 1 of 18 barriers by over 0.03 eV (+0.12 eV), and 3 more had a value in only one of the searches. Rearranged structures are only met by chance, and it met one over 0.1 eV below the usual search's lowest in 4 of those cases. In one its lowest site was 0.1 eV (3%) lower.", "Thicker or wider slabs of this sort weren't tried with an adatom."], "meanings": "An adsorption energy is from the clean slab and the free atom, and is negative where the atom binds. A barrier for hopping is the highest saddle on the lowest route that was found from the adatom's lowest site to a copy of it, less that site's energy. A structure counts as rearranged, and not as a site, if an atom of the slab has left its place, or if the adatom lies over 2 Å below where it would touch the slab from above (by covalent radii).", "energies_eV": {"barrier for hopping, in the easiest direction": {"r²SCAN+rVV10": 2.991, "rev-vdW-DF2": 2.947, "RPBE": 2.829}, "adsorption energy": {"r²SCAN+rVV10": -7.479, "rev-vdW-DF2": -7.288, "RPBE": -6.402}}, "agreement_between_methods": ["The barrier for hopping spans 0.162 eV among these 3 methods, or 6% of their mean size.", "The adsorption energy spans 1.077 eV among these 3 methods, or 15% of their mean size.", "They agree on the sign of each energy that more than one of them gives."], "rates_per_second": {"about": "At 25, 100, 250 and 400 °C, for crossing one copy of that saddle from the site that its barrier counts from, by transition-state theory with no tunnelling or recrossing. Every method takes r²SCAN+rVV10's prefactors, which treat the adatom alone, on a held slab, as a quantum harmonic oscillator. The prefactors haven't been checked against measurements, and an error of 0.1 eV in a barrier changes a rate 49-fold at 25 °C and 5.6-fold at 400 °C.", "hopping, in the easiest direction": {"prefactor": "7.7e12, 7.6e12, 7.5e12, 7.5e12 (from vibrations of 4.6, 4.6 and 4.7 THz at the site, and 3.2 and 4.1 THz across the saddle)", "r²SCAN+rVV10": "2.1e-38, 3.1e-28, 1.2e-16, 3.0e-10", "rev-vdW-DF2": "1.2e-37, 1.2e-27, 3.1e-16, 6.5e-10", "RPBE": "1.2e-35, 4.7e-26, 4.2e-15, 5.0e-9", "fastest_over_slowest": "5.5e2, 1.5e2, 36, 16"}}, "routes_in_r²SCAN+rVV10": {"barrier for hopping, in the easiest direction": "Routes of this height span the whole plane. On the corrected potential one of them has 2 moves, of 2.3 and 2.2 Å, and advances by (-1.9, 3.2) Å."}, "sites_and_saddles_in_r²SCAN+rVV10": {"lowest site": {"nearest_neighbours_A": "1 Si at 2.30, 3 Si at 2.40, 3 Co at 2.49", "height_over_the_clean_slab's_outermost_atom_A": 0.66, "most_displaced_atom_of_the_slab": "Si, by 0.34 Å", "adatom's_Bader_charge_e": -0.67, "adatom's_Hirshfeld_moment_muB": 0.51, "cell's_moment_muB": 0.8, "change_in_the_work_function_eV": -0.26, "atoms_around_the_adatom_A": "Re 0.00 0.00 0.00; Si 0.00 0.00 -2.30; Si -2.05 1.18 -0.39; Si 2.05 1.19 -0.39; Si 0.00 -2.37 -0.39; Co 0.00 2.15 -1.25; Co -1.87 -1.08 -1.25; Co 1.87 -1.08 -1.25"}, "saddle of the hop": {"energy_over_the_lowest_site_eV": 2.991, "nearest_neighbours_A": "1 Co at 2.27, 2 Si at 2.43", "height_over_the_clean_slab's_outermost_atom_A": 1.41, "most_displaced_atom_of_the_slab": "Si, by 0.11 Å", "adatom's_Bader_charge_e": -0.14, "adatom's_Hirshfeld_moment_muB": 2.67, "cell's_moment_muB": 3.08, "change_in_the_work_function_eV": -0.63, "adatom's_rough_share_of_the_motion_along_the_path": 0.8, "atoms_around_the_adatom_A": "Re 0.00 0.00 0.00; Co 0.00 0.67 -2.17; Si 1.96 -0.48 -1.35; Si -1.96 -0.48 -1.35; Si 0.00 2.82 -1.34; Si 0.00 -1.54 -2.91; Co 1.85 -2.62 -2.08; Co -1.85 -2.62 -2.08; Si 1.89 1.72 -2.91; Si -1.89 1.72 -2.91; Si 0.00 -3.76 -1.44"}, "other site 1": {"energy_over_the_lowest_site_eV": 2.704, "nearest_neighbours_A": "1 Co at 2.22, 3 Si at 2.47", "height_over_the_clean_slab's_outermost_atom_A": 1.29, "most_displaced_atom_of_the_slab": "Co, by 0.26 Å", "adatom's_Bader_charge_e": -0.27, "adatom's_Hirshfeld_moment_muB": 1.68, "cell's_moment_muB": 2.68, "change_in_the_work_function_eV": -0.68, "atoms_around_the_adatom_A": "Re 0.00 0.00 0.00; Co 0.00 0.00 -2.22; Si 0.00 2.17 -1.19; Si 1.88 -1.08 -1.19; Si -1.88 -1.08 -1.19; Si -1.91 1.10 -2.80; Si 1.91 1.10 -2.80; Si 0.00 -2.20 -2.80"}}, "clean_surface": {"work_function_eV": {"r²SCAN+rVV10": 5.36, "rev-vdW-DF2": 5.28, "RPBE": 5.04}}, "free_atom": {"moment_muB": {"r²SCAN+rVV10": 5.0, "rev-vdW-DF2": 5.0, "RPBE": 5.0}}, "run_times": ["r²SCAN+rVV10 relaxation of a clean slab (81 atoms): 831 s on 16 vCPUs (AMD EPYC).", "search for sites and paths on the learned potential PET-OMat-S v1.0.0 (82 atoms): 101 s on 8 vCPUs (AMD EPYC).", "r²SCAN+rVV10 single points that steer the search in the DFT code, 3 runs (82 atoms): 15 to 20 s each on one H100.", "search for sites and paths on the learned potential PET-OMat-S v1.0.0, corrected to the DFT points so far, 2 runs (82 atoms): 152 to 194 s each on 8 vCPUs (AMD EPYC, Intel Xeon).", "r²SCAN+rVV10 points that settle a minimum, and its search for lower states, in the DFT code, 2 runs (82 atoms): 39 to 54 s each on one H100.", "r²SCAN+rVV10 points that settle a saddle, and its search for lower states, in the DFT code (82 atoms): 53 s on one H100.", "r²SCAN+rVV10 single point of a clean slab, with the search for lower states, in the DFT code (81 atoms): 349 s on 16 vCPUs (AMD EPYC).", "r²SCAN+rVV10 states of a free atom in the DFT code (1 atoms): 32 s on 8 vCPUs (AMD EPYC).", "r²SCAN+rVV10 single points for the adatom's vibrations in the DFT code, 2 runs (82 atoms): 33 to 37 s each on one H100.", "rev-vdW-DF2 relaxation of a clean slab, 2 runs (81 atoms): 42 to 301 s each on 16 vCPUs (AMD EPYC).", "rev-vdW-DF2 single point of a clean slab, with the search for lower states, in the DFT code (81 atoms): 312 s on 16 vCPUs (AMD EPYC).", "rev-vdW-DF2 states of a free atom in the DFT code (1 atoms): 17 s on 8 vCPUs (AMD EPYC).", "rev-vdW-DF2 points that settle a minimum, and its search for lower states, in the DFT code (82 atoms): 42 s on one H100.", "rev-vdW-DF2 points that settle a saddle, and its search for lower states, in the DFT code (82 atoms): 47 s on one H100.", "RPBE relaxation of a clean slab, 2 runs (81 atoms): 31 to 265 s each on 16 vCPUs (AMD EPYC, Intel Xeon).", "RPBE single point of a clean slab, with the search for lower states, in the DFT code (81 atoms): 216 s on 16 vCPUs (AMD EPYC).", "RPBE states of a free atom in the DFT code (1 atoms): 10 s on 8 vCPUs (AMD EPYC).", "RPBE points that settle a minimum, and its search for lower states, in the DFT code (82 atoms): 26 s on one H100.", "RPBE points that settle a saddle, and its search for lower states, in the DFT code (82 atoms): 40 s on one H100."]}